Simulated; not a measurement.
{"formula": "Na2SnTeO6", "space_group": "P2_1/c", "property": "spin–orbit splittings at the band edges", "method": {"name": "r²SCAN with spin–orbit coupling", "program": "dft", "known_error": "In our tests on 11 semiconductors with no atom heavier than tellurium, r²SCAN's split-off energies were typically 5% under the measured ones (in Carrier and Wei, arXiv:cond-mat/0403409), while its gaps are usually too narrow, and its spin splittings have had only one test against measurement (Sakano et al., arXiv:1205.3005)."}, "notes": ["The bands, and so the gap, were made self-consistent with spin–orbit coupling, with no atom moved.", "The crystal has an inversion, which with time reversal keeps every level twofold, so no band's spins are split.", "The remaining notes are on the crystal's structure and ground state.", "A real form can lie above another if it is made at high pressure or temperature. DFT can also misrank two forms, as r²SCAN puts rutile above anatase, and hcp Co above bcc.", "The gap of an oxide of Zn, Cd, In or tetravalent Sn in r²SCAN is often half the real one."], "structure": {"cell": {"a": 5.405, "b": 5.483, "c": 9.41, "beta": 125.07}, "sites": [["Na", "4e", 0.2406, 0.0409, 0.7498], ["Sn", "2a", 0, 0, 0], ["Te", "2d", 0.5, 0, 0.5], ["O", "4e", 0.1664, 0.1966, 0.4547], ["O", "4e", 0.2601, 0.7131, 0.4526], ["O", "4e", 0.3487, 0.0251, 0.2589]], "relaxed_in": "r²SCAN", "starting_structure": "a measured one from the Crystallography Open Database"}, "values": {"r²SCAN_gap_without_the_coupling_eV": 2.07, "r²SCAN_gap_with_the_coupling_eV": 2.08, "valence_top_at": "Γ", "conduction_bottom_at": "Γ", "valence_spin_splitting_meV": 0, "valence_spin_splitting_coefficient_α_eV_Å": 0, "conduction_spin_splitting_meV": 0, "conduction_spin_splitting_coefficient_α_eV_Å": 0}, "ground_state": {"method": "r²SCAN", "program": "dft", "energy_above_hull_meV_per_atom": 43, "magnetic_order": "none"}, "notes_on_the_results": {"notes": ["Without the coupling, the valence edge at Γ has three levels within 107 meV. With it, the second pair of levels there lies 17 meV lower than the first, and the third 108 meV lower. The closest fit to one threefold level has a split-off energy of 9.5 meV. That doesn't count as a value, since unrelated levels can fit so small an energy by chance.", "Without the coupling, the conduction edge isn't a threefold level that lies clear of the other bands, so it gets no split-off energy.", "The remaining notes are on the crystal's structure and ground state.", "The crystal lies 43 meV per atom above another structure of this formula, one from our own calculations in space group R3."]}, "run_times": {"this_property": ["r²SCAN+SOC single point with band energies (20 atoms, 36 k-points, with a search for the band edges over many further k-points): 15 s on 16 vCPUs (AMD EPYC)."]}}